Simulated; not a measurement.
{"formula": "Yb5Si3O12S", "space_group": "P6_3/m", "property": "orbital make-up of the electronic states", "method": {"name": "r²SCAN, with Löwdin's projections of the states", "program": "our DFT code", "known_error": "In our tests on 61 crystals, our DFT code and VASP agreed within 0.05 eV on a centre and 1 point on a share nine times in ten, but another choice of orbitals often changes a share by 10 to 60% of itself, and typically moves a centre by 0.1 eV, or by 0.3 for an early metal's d and 0.7 for a metal's p."}, "notes": ["Our DFT code projects the states on free atoms' orbitals, made orthogonal by Löwdin's method, and our own script averages over energy, so counts and shares are approximate.", "A shell's centre is the mean energy of the middle 80% of its filled states, over all its element's atoms, and its marks are the means around their 10% and 90% points. Its count includes its share of the bonds, so a formally empty shell has one too.", "What a shell has below the lowest energy that is counted, as in the 2s bands of N, O and F, is left out, so its count can be short.", "Energies are from the Fermi level, and states are counted down to −12 eV. A shell may have gaps between its marks, so its centre is a mean and needn't be a level. Weight in a distant band can pull a mark far out, and the centre too.", "Densities of states are of both spins, and are converged to about 5%, except beside narrow peaks and in dips. Those at the Fermi level are averaged over about 0.1 eV, so beside a steep edge they take in its tail.", "The rest of the states lies in shells that aren't named, such as most elements' outer s, or in no orbital, as between the atoms. Most metals' empty p shells aren't projected on, so their neighbours' counts and shares take in part of that weight.", "The d shell of Yb is wide enough to take in part of the neighbours' states, so its weight in the filled states and at the Fermi level can be too high.", "These states are calculated without spin–orbit coupling, which would split Yb 4f.", "The remaining notes are on the crystal's structure and ground state.", "r²SCAN binds trivalent Yb too weakly, by about 0.6 eV for each Yb atom beyond its usual error, and divalent YbCl₂ by 0.4, in our tests against measurement. It also puts Yb's filled 4f levels too high, which narrows the gap of a compound of divalent Yb or closes it.", "r²SCAN can give a metal moments that are too large, or that the real one lacks, and can choose the wrong order."], "caution": "The crystal's structure or ground state is in some doubt; see the notes after the results.", "structure": {"cell": {"a": 9.796, "c": 6.389}, "sites": [["Yb", "4f", "1/3", "2/3", 0.0058], ["Yb", "6h", 0.2619, 0.0364, 0.25], ["Si", "6h", 0.4181, 0.3886, 0.25], ["O", "6h", 0.1543, 0.636, 0.25], ["O", "6h", 0.5299, 0.1415, 0.25], ["O", "12i", 0.0876, 0.358, 0.5481], ["S", "2b", 0, 0, 0]], "relaxed_in": "r²SCAN", "starting_structure": "a measured one from the Crystallography Open Database"}, "values": {"filled_shells": {"Yb 5d": {"electrons_per_atom": 1.1, "centre_eV": -4.64, "lower_mark_eV": -7.1, "upper_mark_eV": -2.4}, "Yb 4f": {"electrons_per_atom": 13.2, "centre_eV": -1.64, "lower_mark_eV": -2.5, "upper_mark_eV": -0.9}, "Si 3p": {"electrons_per_atom": 0.9, "centre_eV": -5.91, "lower_mark_eV": -6.7, "upper_mark_eV": -4.2}, "O 2p": {"electrons_per_atom": 5.0, "centre_eV": -4.33, "lower_mark_eV": -6.8, "upper_mark_eV": -2.5}, "S 3p": {"electrons_per_atom": 4.7, "centre_eV": -2.4, "lower_mark_eV": -4.3, "upper_mark_eV": -1.0}}, "states_at_the_fermi_level_per_eV_per_atom": null, "mean_states_per_eV_per_atom_in_ranges_from_the_fermi_level": {"−1.5 to 0 eV": 0.58, "−0.3 to 0 eV": 0.2, "0 to 0.3 eV": 0.62, "0 to 1.5 eV": 0.13}, "shares_at_the_fermi_level_percent": {"Yb 4f": 94, "S 3p": 3, "O 2p": 2, "the rest": 1}, "states_at_the_fermi_level_per_eV_per_atom_of_its_element": null}, "ground_state": {"method": "r²SCAN", "program": "our DFT code", "energy_above_hull_meV_per_atom": 0, "magnetic_order": "ferromagnetic", "kind_of_order_is_decided_in_this_method": false}, "notes_on_the_results": {"notes": ["No value is given for the states at the Fermi level, since the states vary too steeply with energy there for an average to describe them.", "Within 1.5 eV of the Fermi level the density of states, per eV and atom and averaged over about 0.1 eV, is highest (2.77) at −0.95 eV. It stays above half of that from −1.03 to −0.83 eV. Within 1.5 eV of the Fermi level it is lowest (0.000) at the upper end of that range.", "The remaining notes are on the crystal's structure and ground state.", "The magnetic order is undecided, since the lowest states are too close to rank with confidence.", "A distortion to a lower symmetry shifts atoms by up to 0.03 Å, which is averaged out in the structure that is given.", "With an open 4f shell on Yb, the crystal may really have a gap: in our tests r²SCAN left none in NaYbS₂, to which HSE06 gave 2.2 eV."]}, "run_times": {"this_property": ["Our DFT code, r²SCAN single point with density of states, with its SCF unconverged (42 atoms, 150 k-points, 704-point k-mesh for the density of states, spin-polarised): 16 min on 16 vCPUs (AMD EPYC).", "Our DFT code, r²SCAN single point with density of states (42 atoms, 150 k-points, 704-point k-mesh for the density of states, spin-polarised): 2.8 h on 32 vCPUs (Intel Xeon).", "Together these used 94 vCPU-hours."]}}